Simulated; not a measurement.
{"formula": "GaAlN2", "space_group": "Pmc2_1", "property": "piezoelectric response", "method": {"name": "r²SCAN, from the Berry phases and stresses of strained cells, the Born charges and the vibrations at Γ, at 0 K", "program": "dft", "known_error": "In our tests of r²SCAN on three crystals like wurtzite, d₃₃ was 2 to 20% from the measured one, and a soft crystal's coefficients, or those whose electrons' and atoms' parts largely cancel, can be much further off."}, "notes": ["The coefficients are the independent ones of one domain, in Voigt's notation, with x along a and y in the plane of a and b. e is for a held strain, and d for a free crystal.", "The remaining notes are on the crystal's structure and ground state.", "The gap in r²SCAN is typically 20 to 30% too narrow, by our tests."], "structure": {"cell": {"a": 3.145, "b": 5.438, "c": 5.093}, "sites": [["Ga", "2a", 0, 0.1683, 0], ["Al", "2b", 0.5, 0.3342, 0.4995], ["N", "2a", 0, 0.1734, 0.385], ["N", "2b", 0.5, 0.3404, 0.8712]], "relaxed_in": "r²SCAN", "starting_structure": "an ordered model of a disordered alloy, made by putting other elements into a structure from the Materials Project or the Crystallography Open Database and relaxing it with the learned potential PET-OMat"}, "values": {"largest_longitudinal_e_C_per_m2": 1.03, "largest_longitudinal_d_pC_per_N": 3.3, "largest_shear_d_pC_per_N": 4.4, "size_of_hydrostatic_d_pC_per_N": 0.2, "largest_longitudinal_g_mV_m_per_N": 36.7, "largest_thickness_coupling_k2_percent": 3.0, "largest_shear_thickness_coupling_k2_percent": 3.2, "largest_clamped_film_e31f_C_per_m2": 0.75, "largest_harvesting_figure_GPa": 6.3, "e_C_per_m2": {"e15": -0.32, "e24": -0.32, "e31": -0.5, "e32": -0.48, "e33": 1.03}, "d_pC_per_N": {"d15": -2.9, "d24": -2.9, "d31": -1.6, "d32": -1.6, "d33": 3.3}, "elastic_constants_GPa": {"C11": 387, "C12": 136, "C13": 98.8, "C22": 381, "C23": 100, "C33": 404, "C44": 108, "C55": 107, "C66": 123}}, "ground_state": {"method": "r²SCAN", "program": "dft", "energy_above_hull_meV_per_atom": 3, "magnetic_order": "none"}, "notes_on_the_results": {"notes": ["The longitudinal e is largest in size along c, at +1.03 C/m². Of that, −0.66 comes from the electrons with the atoms held, and +1.69 from the atoms' shifts, to which the vibration at 581 cm⁻¹ (76% N and 19% Al, by kinetic energy) gives +1.28.", "A plate's most nearly longitudinal thickness vibration has a coupling k² of up to 3.0%, with the plate's normal along c. Along it, the static permittivity with the cell held is 9.7, and the stiffness against stretching is 404 GPa. A shear thickness vibration's k² is up to 3.2%, with the normal along (x, y, z) = (0.56, 0.00, 0.83). Its motion is along (x, y, z) = (0.88, 0.00, −0.48), with an e of 0.62 C/m² in size and a stiffness at zero field of 141 GPa. The static permittivity along that normal is 9.4.", "In a film that its substrate holds in the plane, the transverse coefficient e₃₁,f, which is the charge on its faces for a stretch in the plane, is up to 0.75 C/m² in size, with the film's normal along c. With that normal, e₃₁,f is −0.75 C/m² for a stretch along (x, y, z) = (1.00, 0.00, 0.00), against −0.74 for one across that. Of the −0.75, +0.52 comes from the electrons with the atoms held, and −1.27 from the atoms' shifts, to which the vibration at 581 cm⁻¹ (76% N and 19% Al, by kinetic energy) gives −0.73. The harvesting figure e₃₁,f²/ε is up to 6.3 GPa, with the normal along c, where the film's relative permittivity is 10.0.", "In size, the largest longitudinal d is 3.3 pC/N, along c. The largest voltage coefficient g of a plate with electrodes on its faces, which is d over the free crystal's permittivity, both along its normal, is 36.7 mV m/N, along c. The largest shear coefficient of any cut is 4.4 pC/N in size, with the field along (x, y, z) = (0.52, 0.00, 0.85), and the shear in a plane that contains the field. The hydrostatic coefficient, which is the polarisation that an equal pressure on all sides gives, is 0.2 pC/N in size. For a field along the polar axis, in whichever sense gives the larger result, the least of the three principal strain coefficients is −1.6 pC/N."]}, "run_times": {"this_property": ["r²SCAN DFPT Γ-point phonons, permittivity and Born charges with their ground state (8 atoms, 108 k-points, 108-point k-mesh for the density and further k-points of its own for the field's response): 10 s on 16 vCPUs (AMD EPYC).", "r²SCAN single point with Berry-phase polarisation, 7 runs (8 atoms, 200 k-points): 10 to 15 s each on 4 vCPUs (AMD EPYC), summing to 87 s.", "Together these used 8.5 vCPU-minutes."]}}